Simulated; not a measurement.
{"formula": "C2H6K3O8P", "space_group": "P-1", "property": "surface energy and band edges", "of": {"face": "(1 -1 0)", "termination": "H (out of HO), with half a plane of H2O2 at 0.56 Å, O (out of HO) at 0.92 Å, H (out of HO) at 1.36 Å, K at 1.54 Å, half a plane of H2O2 at 1.72 Å, KH at 1.99 Å, O (out of HO) at 2.40 Å and O at 2.89 Å beneath it as cut"}, "method": {"name": "r²SCAN+rVV10 on a slab, with HSE06 for the band edges that are marked so", "program": "dft", "known_error": "In our tests on ten faces, ionisation energies were on average 0.4 eV off in HSE06 and 0.8 in r²SCAN, and up to 1.1 and 1.7 too low (MgO), and seven faces' affinities 0.3 and 0.4 eV off on average, and up to 0.9 and 1.2; the surface energy is untested."}, "notes": ["The band edges are the crystal's own, and leave out the face's states in the gap.", "The cut isn't flat, but goes round some atoms.", "The slab is bare and stoichiometric. A learned potential (PET-OMat) chose its cut and starting positions, from which r²SCAN+rVV10 relaxed it, with its middle held. A reconstruction may have been missed.", "The remaining notes are on the crystal's structure and ground state.", "The gap in r²SCAN+rVV10 is typically 20 to 30% too narrow, by our tests."], "caution": "Some of these results are doubtful; see the notes after them.", "structure": {"cell": {"a": 7.179, "b": 7.369, "c": 9.238, "alpha": 86.38, "beta": 79.73, "gamma": 81.03}, "sites": [["K", "2i", 0.0545, 0.1338, 0.1643], ["K", "2i", 0.2937, 0.4645, 0.7727], ["K", "2i", 0.4179, 0.9995, 0.794], ["H", "2i", 0.0565, 0.8789, 0.4227], ["H", "2i", 0.1119, 0.6383, 0.4291], ["H", "2i", 0.227, 0.3333, 0.325], ["H", "2i", 0.3093, 0.3494, 0.0725], ["H", "2i", 0.3467, 0.2299, 0.4411], ["H", "2i", 0.4735, 0.7219, 0.9885], ["C", "2i", 0.1734, 0.7653, 0.3967], ["C", "2i", 0.3234, 0.7744, 0.4926], ["P", "2i", 0.1282, 0.6881, 0.1341], ["O", "2i", 0.0673, 0.1957, 0.8472], ["O", "2i", 0.1205, 0.4867, 0.1806], ["O", "2i", 0.2475, 0.7164, 0.983], ["O", "2i", 0.2519, 0.768, 0.2436], ["O", "2i", 0.2593, 0.7916, 0.6275], ["O", "2i", 0.2658, 0.2127, 0.3689], ["O", "2i", 0.3941, 0.2532, 0.0132], ["O", "2i", 0.4973, 0.7589, 0.4339]], "relaxed_in": "r²SCAN+rVV10", "starting_structure": "a measured one from the Crystallography Open Database", "slab": {"atoms": 200, "thickness_A": 23.5, "surface_cell": {"a": 9.24, "b": 11.06, "gamma": 99.1}}}, "values": {"surface_energy_J_per_m2": 0.38, "ionisation_energy_eV": 5.56, "electron_affinity_eV": 0.15, "ionisation_energy_hse06_eV": 6.38, "electron_affinity_hse06_eV": -0.29, "filled_surface_states_above_valence_top_eV": 0.27, "tensile_surface_stress_averaged_over_directions_N_per_m": 0.5, "outer_atoms_move_out_from_slab_middle_A": {"H": 0.05}}, "ground_state": {"method": "r²SCAN+rVV10", "program": "dft", "energy_above_hull_meV_per_atom": 66, "magnetic_order": "none"}, "notes_on_the_results": {"notes": ["The cut breaks 13.9 K–O (2.68 to 2.96 Å) bonds per nm², besides 2.0 K–O (3.42 Å) contacts and 4.0 H···O (1.64 to 1.76 Å) hydrogen bonds, for the two new faces together.", "Another cut of this face, which the learned potential puts about as low or lower, wasn't calculated to the end or failed a check."]}, "run_times": {"this_property": ["The learned potential PET-OMat, first guess at the structure, which DFT may not use (40 atoms): 16 s on 4 vCPUs (AMD EPYC).", "The learned potential PET-OMat, screening and relaxations of candidate slabs, 4 runs: from 4.3 min (at most 128 atoms, 1 face) to 33 min (at most 128 atoms, 12 faces) on 16 vCPUs (AMD EPYC), summing to 56 min.", "r²SCAN+rVV10 relaxation in a fixed cell, 12 runs (cell with vacuum): from 55 s (80 atoms, 6 k-points, 11 steps) to 2.8 min (200 atoms, 4 k-points, 11 steps) on 16 vCPUs, summing to 19 min.", "r²SCAN+rVV10 single point, 20 runs: from 9 s (40 atoms, 36 k-points) to 71 s (200 atoms, 6 k-points, cell with vacuum) on 16 vCPUs (AMD EPYC), summing to 11 min.", "r²SCAN+rVV10 single point with band energies, 8 runs: from 7 s (40 atoms, 12 k-points, bands at 1 k-point) to 3.0 min (200 atoms, 6 k-points, bands at 14 k-points, cell with vacuum) on 16 vCPUs (AMD EPYC), summing to 11 min.", "HSE06 single point with band energies (40 atoms, 12 k-points, bands at 1 k-point): 19 s on 16 vCPUs (AMD EPYC).", "HSE06 single point, 5 runs (4 k-points, cell with vacuum): from 63 s (80 atoms) to 3.3 min (120 atoms) on 16 vCPUs (AMD EPYC), summing to 7.8 min.", "Together these used 28 vCPU-hours.", "These runs were for 6 cuts of its faces together."]}}